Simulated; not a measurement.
{"formula": "KAlSiS4", "space_group": "I-4", "property": "effective masses", "method": {"name": "r²SCAN+rVV10 without spin–orbit coupling or phonons, as the bare bands' conductivity masses, averaged over each edge's carriers at 300 K", "program": "The DFT code and BoltzTraP2 26.3.1", "known_error": "We have no test on bands as narrow as its holes', whose masses depend strongly on the functional, and whose real carriers often hop as small polarons, while in our tests the electrons' masses of 12 semiconductors were 8% off HSE06's."}, "notes": ["A carrier's mass is the harmonic mean over directions.", "The distance to the next band is the least at one k-point, among the states within 0.1 eV of the edge.", "Coordinates of k are in the reciprocal axes of the conventional cell.", "The remaining notes are on the crystal's structure and ground state.", "The gap in r²SCAN+rVV10 is typically 20 to 30% too narrow, by our tests."], "caution": "Some of these results are doubtful; see the notes after them.", "values": {"electron_mass_mₑ": 2.3, "electron_masses_by_direction_mₑ": {"in the ab plane": 1.9, "along c": 3.3}, "electron_density_of_states_mass_mₑ": 7.6, "effective_density_of_conduction_states_at_300_K_per_cm3": 5.2e+20, "conduction_bottom_at": "near k = (0.72, 0.23, 0.07)", "distance_to_the_next_conduction_band_eV": 0.38, "hole_mass_mₑ": 3.1, "hole_masses_by_direction_mₑ": {"in the ab plane": 3.0, "along c": 3.4}, "hole_density_of_states_mass_mₑ": 8.2, "effective_density_of_valence_states_at_300_K_per_cm3": 5.9e+20, "valence_top_at": "zone-boundary point k = (0, 0, 1)", "distance_to_the_next_valence_band_eV": 0.0}, "structure": {"cell": {"a": 6.522, "c": 8.387}, "sites": [["K", "2a", 0, 0, 0], ["Al", "2b", 0, 0, 0.5], ["Si", "2c", 0, 0.5, 0.25], ["S", "8g", 0.1585, 0.2491, 0.3595]], "relaxed_in": "r²SCAN+rVV10", "starting_structure": "a calculated one from the Alexandria database"}, "ground_state": {"method": "r²SCAN+rVV10", "program": "dft", "energy_above_hull_meV_per_atom": 108, "magnetic_order": "none"}, "notes_on_the_results": {"notes": ["Two bands meet at the valence top, to within 5 meV.", "HSE06 puts the valence top at zone-boundary point k = (0.5, 0, 0.5), so the holes' masses may differ from these.", "The remaining notes are on the crystal's structure and ground state.", "The crystal lies 108 meV per atom above another structure of this formula, one from our own calculations in space group P4/nbm."]}, "run_times": {"this_property": ["r²SCAN+rVV10 single point with band energies, 2 runs (7 atoms, 4×4×4 k-mesh): 3 s (bands at 1 k-point) and 6 s (bands at 52 k-points) on 4 vCPUs (AMD EPYC).", "r²SCAN+rVV10 single point with band energies, 4 runs (7 atoms, 4×4×4 k-mesh): from 6 s (bands at 282 k-points) to 8 s (bands at 320 k-points) on 16 vCPUs (AMD EPYC), summing to 30 s.", "BoltzTraP2, band interpolation and Boltzmann transport (7 atoms, 5 bands, 554 irreducible k-points): 8 s on 4 vCPUs (Intel Xeon).", "Together these used 9.1 vCPU-minutes."]}}